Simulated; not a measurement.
{"formula": "Sm2O2(CN2)", "space_group": "P-3m1", "property": "point defect", "of": {"defect": "Mg on Sm's site"}, "method": {"name": "r²SCAN supercell at one k-point, searched from several starting structures in PBEsol, corrected for its size, and set against HSE06's band edges", "program": "VASP 6.6.1, with our DFT code for the band edges and the permittivity, and pydefect 0.10.1 for the correction", "known_error": "Twenty-four acceptors' levels were 0.26 eV from measured ones on average, and mostly too deep, and localised holes were up to 0.8 eV too deep; formation energies were 0.5 eV off for Schottky and Frenkel pairs, nearly all in halides, and a like calculation of neutral oxygen vacancies was 0.8 eV off."}, "notes": ["Charges from +3 to −1 were calculated, in a supercell of 63 atoms whose images lie 10.6 Å apart. There, at one mean-value k-point, away from Γ, VASP relaxed 15 defect structures with PBEsol, and then, with r²SCAN, the best at each charge that the defect held. A relaxation stops, often at its first step in the second functional, once it is predicted to gain under 4 meV more in the first or 8 meV in the second, and that gain is counted. One that runs out of steps may have up to 50 meV left. The size correction (after Kumagai and Oba) uses a static permittivity of 10.5 to 12.1 by axis.", "Aligned by the mean electrostatic potential, HSE06's valence-band top lies 0.54 eV below r²SCAN's, and its conduction-band bottom 0.29 eV above r²SCAN's, whose gap is 4.22 eV with the supercell's settings. The 4f electrons of Sm are held in the core, so any band edge, level or trapping that they would bring is left out. Unless it is said below, a deep level stays put while those edges move, so its depth changes by that edge's shift.", "The remaining notes are on the crystal's structure and ground state.", "Sm is calculated as trivalent, with its 4f electrons held in the core, so their moment and levels are left out. Its PAW file is pslibrary's, regenerated with an added f projector that was set by agreement with VASP.", "Sm's empty 4f level may really lie below the conduction band, and narrow the gap.", "The gap in r²SCAN is usually too narrow, unless a real 4f level lies inside it."], "caution": "Some of these results are doubtful; see the notes after them.", "structure": {"cell": {"a": 3.828, "c": 8.269}, "sites": [["Sm", "2d", "1/3", "2/3", 0.3207], ["C", "1a", 0, 0, 0], ["O", "2d", "1/3", "2/3", 0.6031], ["N", "2c", 0, 0, 0.1485]], "relaxed_in": "r²SCAN", "starting_structure": "a calculated one from the Materials Project"}, "values": {"host_band_gap_eV": 5.05, "stable_charges": [0, -1], "further_charges_may_be_stable": true, "transition_levels": [{"charges": "0/-1", "above_valence_band_eV": 0.98, "below_conduction_band_eV": 4.07, "kind": "hole localised at the defect"}], "formation_energy_with_fermi_level_at_valence_band_top_eV": {"+1": 4.02, "0": 3.73, "-1": 4.7}, "formation_energy_with_fermi_level_in_mid_gap_eV": 2.18, "growth_for_these_energies": {"favours_the_defect": "most", "chemical_potentials_from_elements_at_0_K_eV": {"Mg": -1.59, "Sm": -2.79}, "in_equilibrium_with": ["elemental C", "N₂ gas at 1000 K and 1 bar", "solid MgO from the Materials Project"]}, "unpaired_electrons_outside_4f_shells": {"0": 1, "-1": 0}, "capture_of_a_carrier": {"charge_before": 0, "captures": "electron", "zero_phonon_line_eV": 4.07, "relaxation_energy_eV": 0.72, "mean_phonon_energy_meV": 60, "huang_rhys_factor": 12.0, "classical_barrier_to_nonradiative_capture_eV": 3.91, "emission_peak_if_radiative_eV": 3.35, "emission_width_at_300_K_eV": 0.54}}, "ground_state": {"method": "r²SCAN", "program": "our DFT code", "energy_above_hull_meV_per_atom": 0, "magnetic_order_without_4f_moments": "none"}, "notes_on_the_results": {"notes": ["At the level (0/−1) the hole is localised on and around one N (one with 1 C and 2 Sm neighbours). Its energy is taken from the orbital that it empties, in the distorted cell with that orbital filled, since r²SCAN would spread it out, and moves with the valence-band top from r²SCAN to HSE06. It isn't known whether the defect can turn positive, since no starting structure put a second hole into the first one's distortion.", "At a charge of −1, it has 4 O at 2.02 to 2.05 Å, where Sm had 4 O at 2.30 to 2.34 Å and 3 N at 2.63 Å (of which 3 N are now 3.22 Å away), and lies 0.5 Å off the site. At a charge of 0 the defect has the localised hole. 43% of its orbital is on one N, with 38% on another N nearby. The first N's bond to C, of 1.22 Å, hardly changes, and its 2 bonds to Sm, of 2.54 Å, lengthen by 0.07 Å.", "At a charge of +1 it or the atoms near it can rearrange, but the best such structure that was found misses being stable by 0.29 eV where it comes nearest: it has 3 O at 2.04 to 2.12 Å and 3 N at 2.21 to 2.61 Å, where Sm had 4 O at 2.30 to 2.34 Å and 3 N at 2.63 Å (of which 1 O is now 2.58 Å away), and lies 0.4 Å off the site, and one O atom has moved 1.1 Å off its site, and two O have formed a bond of 1.51 Å.", "At a charge of 0 the defect can capture an electron from the conduction-band bottom, which frees 4.07 eV. The atoms then move, by 2.7 amu^½ Å in mass-weighted distance, and give 0.72 eV to phonons, so the emission peaks at 3.35 eV. Of that relaxation, 0.29 eV is the correction for the cell's size, mostly for the ions' polarisation beyond it. The motion and its forces are only those within the cell. By the forces that set off that motion, the phonons' mean energy is 60 meV, and so the Huang–Rhys factor is 12. That makes the band 0.49 eV wide at half its height in the cold, and 0.54 eV at 300 K. The two states' parabolas cross 3.9 eV up, which is the classical barrier to capture without light. Any error in HSE06's gap passes into these energies. Stiff modes rule the phonons' mean energy, so the Huang–Rhys factor is a lower bound. In our tests in GaN, this method's emission peaks were 0.15 to 0.9 eV too low.", "By this method a hole also traps itself in the perfect crystal, by 0.39 eV, so no more than the rest of its depth binds it to the defect.", "N₂ and O₂ are taken as no richer than at 1000 K and 1 bar, and all else is at 0 K. With the Fermi level less than 0.34 eV below the conduction-band bottom its energy is below zero, so it would form until it had pushed the Fermi level back.", "Only the nearest neighbours are listed, so longer bonds may be left out. HSE06 often makes so wide a gap too narrow, by a few tenths of an eV or, in the widest, by over 2 eV, so levels may lie further from one edge or both than is given, and one just inside the true gap may be missed. The edges' error also passes into the formation energies of charged states, and of those with a shallow or localised carrier."]}, "run_times": {"this_property": ["Our DFT code, r²SCAN single point (7 atoms, 108 k-points): 4 s on 4 vCPUs (Intel Xeon).", "Our DFT code, HSE06 single point with band energies (7 atoms, 75 k-points, bands at 2 k-points): 15 s on 16 vCPUs (Intel Xeon).", "Our DFT code, r²SCAN single point with band energies (7 atoms, 243 k-points, bands at 4 k-points): 6 s on 4 vCPUs (Intel Xeon).", "Our DFT code, r²SCAN DFPT Γ-point phonons, permittivity and Born charges with their ground state (7 atoms, 108 k-points, 144-point k-mesh for the field's response in a reduced basis, 400-point k-mesh for the sum of the electric susceptibility): 2.1 min on 4 vCPUs (AMD EPYC).", "pydefect, finite-size charge corrections, 21 runs: 2 to 3 s each on 4 vCPUs, summing to 48 s.", "Its runs, timed or not, include those on the perfect crystal, and any on an element, but not those behind its hull of competing phases."]}}